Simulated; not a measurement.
{"fragment": "C2H6", "formula": "C2H6", "face": "Al₃Ti(110)", "about": "Part of a network of reactions for the thermal atomic layer deposition of Al3Ti on itself. The slab was cut from the crystal at rev-vdW-DF2's lattice (a = 3.833, c = 8.610 Å), and is 8.1 Å thick, with its lowest 57% of atoms held and Al outermost. In rev-vdW-DF2 it had the lowest surface energy of 23 endings of 9 low-index faces that aren't polar, each in its smallest cell, at chemical potentials midway between those of the film's equilibria with its two neighbouring solids. In rev-vdW-DF2's tests of this slab with Cl, CO and an adatom, a finer k-mesh than the energies' moved an energy of adsorption by up to 0.03 eV (1.9%), a wider cell (where the site was the same) by 0.007 eV (0.5%), and more held layers by 0.07 eV (4.5%), where the percentages are of those energies' mean size.", "method": "Plane-wave PAW DFT. rev-vdW-DF2 made the structures and vibrations, from starts that learned potentials proposed, and r²SCAN+rVV10, optB88-vdW and RPBE are single points on those structures. optB88-vdW is close kin to rev-vdW-DF2, so their agreement shows little, and RPBE has no dispersion, so it binds large fragments too weakly. A star marks what is adsorbed. Each fragment is alone in its cell on a clean face, where a film that grows is crowded and rough. Energies are electronic, with no zero-point energy unless they say so. The slab is Al66Ti18, with its lowest 48 atoms held, in a cell of 1.40 nm² by 25 Å, with a dipole correction. Its k-mesh is 2×2 shifted for structures and 3×3 shifted for energies, which are extrapolated from a Gaussian smearing of 0.2 eV. Each energy had a search for lower electronic states. rev-vdW-DF2's also tested for a magnet, and the other methods have spin only where it found one. Free molecules and solids were relaxed in rev-vdW-DF2 too, in cells and meshes of their own, and each method has one cutoff for them and the slab. Atoms count as bonded within 1.22 times the sum of their covalent radii plus 0.1 Å, and hollows of different stacking aren't told apart. Wavenumbers are with the slab held still, so by the reduced mass the stretch of a bond to one of its atoms is too low, by up to about half where that atom is much the lighter.", "search": "The learned potential PET-MAD relaxed 40 starts, which were made by docking it at random sites. It then tried 16 changes to the lowest. Another learned potential relaxed 96 more starts. DFT relaxed 5 of the proposed structures.", "known_errors": ["Against 9 binding energies of H, O and small molecules on Ru, Rh and Ir, derived from measurements, the mean absolute error was 0.33 eV (29% of the mean size) in rev-vdW-DF2, 0.49 (43%) in r²SCAN+rVV10, 0.33 (29%) in optB88-vdW and 0.29 (25%) in RPBE. In rev-vdW-DF2, all of them were too strong. RPBE's error is mostly that of NH₃ and two alkanes, which it binds too weakly or not at all. In rev-vdW-DF2, 7 differences between them of over 0.2 eV (0.61 on average) were 25% off, and 100% had the right sign. So rev-vdW-DF2 missed our pass mark (0.2 eV and 25%, with differences under 50% off and 85% right in sign). Trends between faces are barely tested. No measured case had a halogen, a precursor or a large ligand, or was on Mo or a compound.", "A random 75 early fragments were searched again, about three times as hard and from another seed. In rev-vdW-DF2 that found a state over 0.1 eV lower (3% of a mean formation energy) in 6 of them, by at most 0.8 eV. The larger ones among them had had about 50 to 65 starts on PET-MAD, where later ones have 112."], "adsorption_energy_eV": {"reaction": "C2H6(g) → C2H6*", "rev-vdW-DF2": -0.2, "r²SCAN+rVV10": -0.2, "optB88-vdW": -0.25, "RPBE": 0.08, "range": "0.33 eV, 181% of their mean size (0.05 eV without RPBE)", "signs": "differ, but only by RPBE's"}, "formation_energy_eV": {"reaction": "2 CH4(g) → C2H6* + H2(g)", "rev-vdW-DF2": 0.51, "r²SCAN+rVV10": 0.6, "optB88-vdW": 0.46, "RPBE": 0.91, "range": "0.45 eV, 73% of their mean size (0.14 eV without RPBE)", "signs": "agree"}, "desorption": {"about": "Whole, by detailed balance with an ideal gas, assuming that every collision sticks with no barrier, on 15 sites a nm². It may react sooner. The adsorbate's atoms vibrate harmonically on a rigid slab, with imaginary modes and those under 50 cm⁻¹ raised to that, which understates the entropy of what is loosely bound.", "°C": [200, 300, 400], "rev-vdW-DF2_zero_point_change_on_adsorbing_eV": 0.01, "free_energy_of_adsorption_at_10_Pa_eV": {"rev-vdW-DF2": [0.73, 0.91, 1.08], "r²SCAN+rVV10": [0.73, 0.91, 1.09], "optB88-vdW": [0.68, 0.86, 1.04]}, "log10_rate_constant_per_s": {"rev-vdW-DF2": [11.9, 12.1, 12.2], "r²SCAN+rVV10": [12.0, 12.1, 12.2], "optB88-vdW": [11.4, 11.7, 11.8], "range": [0.6, 0.4, 0.4]}, "unbound_at_this_structure_or_too_weakly_bound_for_a_rate_in": ["RPBE"]}, "in_rev-vdW-DF2": {"bonded": "no bond to the slab", "bonds_to_the_slab_Å": "none, and the nearest contact is 3.28 Å", "own_bonds_Å": {"C1–H2": 1.1, "C1–H3": 1.1, "C1–H4": 1.1, "C1–C5": 1.53, "C5–H6": 1.1, "C5–H7": 1.1, "C5–H8": 1.1}, "bader_charge_e": -0.05, "bader_charges_e": {"C1": 0.03, "H2": -0.02, "H3": -0.03, "H4": -0.01, "C5": 0.03, "H6": -0.03, "H7": -0.01, "H8": -0.02}, "work_function_eV": {"clean": 4.3, "with_it": 4.25}, "largest_move_of_a_slab_atom_Å": 0.01, "wavenumbers_cm-1": "14 15 29 55 71 80 307 796 799 984 1176 1179 1359 1367 1443 1444 1449 1450 2923 2930 2974 2979 3002 3007", "structure_Å": "C1 0.00 0.00 3.38; H2 0.01 1.08 3.58; H3 -0.39 -0.14 2.36; H4 -0.72 -0.46 4.07; C5 1.39 -0.61 3.52; H6 1.38 -1.69 3.32; H7 1.79 -0.47 4.54; H8 2.11 -0.15 2.82"}, "run_times": ["a search for a fragment's poses with the learned potential PET-MAD (92 atoms): 181 s on 16 vCPUs (Intel Xeon).", "relaxations with a learned potential, and not DFT (92 atoms): 13 s on one shared H100.", "rev-vdW-DF2 relaxation of a slab, 6 runs (84 to 92 atoms): 22 to 641 s each on 16 vCPUs (AMD EPYC, Intel Xeon).", "rev-vdW-DF2 single point on a slab, with a search for lower electronic states, 3 runs (84 to 92 atoms): 16 to 228 s each on 16 vCPUs (AMD EPYC).", "r²SCAN+rVV10 single point on a slab, with a search for lower electronic states, 2 runs (84 to 92 atoms): 87 to 97 s each on 16 vCPUs (AMD EPYC).", "optB88-vdW single point on a slab, with a search for lower electronic states, 2 runs (84 to 92 atoms): 23 to 40 s each on 16 vCPUs (AMD EPYC).", "RPBE single point on a slab, with a search for lower electronic states, 2 runs (84 to 92 atoms): 21 to 22 s each on 16 vCPUs (AMD EPYC).", "rev-vdW-DF2 force constants of an adsorbate by finite differences in the DFT code, 2 runs (92 atoms): 247 to 266 s each on 16 vCPUs (AMD EPYC)."]}